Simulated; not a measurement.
{"formula": "Cu2GeS3", "space_group": "Cc", "property": "infrared spectrum", "method": {"name": "r²SCAN, from the harmonic vibrations at Γ and the Born charges", "program": "dft", "known_error": "In our tests of r²SCAN on 200 measured infrared and Raman lines of 41 crystals, half of the frequencies were within 1.6% and nine in ten within 7%, soft ones worst, but no intensity was compared with a measurement."}, "notes": ["By symmetry, the optical modes are 16A′ + 17A″, seen in both Raman and infrared spectra.", "The lines are at their harmonic, transverse frequencies. Stability away from Γ wasn't calculated. Only some are described one by one, mostly the strongest. Intensities are areas, averaged over directions and for a mole of the formula as it's written. A relative one has the largest as 100. Brackets give the direction of the field that is absorbed. Only the main shares of the kinetic energy are given. A line with no motion named may still stretch bonds.", "The remaining notes are on the crystal's structure and ground state.", "r²SCAN puts Cu's and Ag's filled d levels too high, so such a compound's gap is typically 0.6 to 1.1 eV too narrow, and can close."], "caution": "Some of these results are doubtful; see the notes after them.", "values": {"infrared_active_lines": 33, "strongest_line_cm-1": 249, "its_intensity_km_per_mol": 266, "total_intensity_km_per_mol": 1293, "highest_polar_longitudinal_frequency_cm-1": 408, "lines": [{"frequency_cm-1": 68, "symmetry": "A″ (∥ b)", "relative_intensity": 0, "raman_active": true, "kinetic_energy": "Cu 69%, S 20%"}, {"frequency_cm-1": 249, "symmetry": "A′ (⊥ b)", "relative_intensity": 100, "raman_active": true, "kinetic_energy": "S 70%, Cu 20%", "motion": "stretches Cu–S"}, {"frequency_cm-1": 270, "symmetry": "A″ (∥ b)", "relative_intensity": 26, "raman_active": true, "kinetic_energy": "S 76%", "motion": "stretches Cu–S"}, {"frequency_cm-1": 282, "symmetry": "A′ (⊥ b)", "relative_intensity": 24, "raman_active": true, "kinetic_energy": "S 87%", "motion": "stretches Cu–S"}, {"frequency_cm-1": 288, "symmetry": "A″ (∥ b)", "relative_intensity": 45, "raman_active": true, "kinetic_energy": "S 88%", "motion": "stretches Ge–S"}, {"frequency_cm-1": 298, "symmetry": "A′ (⊥ b)", "relative_intensity": 46, "raman_active": true, "kinetic_energy": "S 82%, Ge 15%", "motion": "stretches Ge–S and Cu–S"}, {"frequency_cm-1": 314, "symmetry": "A′ (⊥ b)", "relative_intensity": 30, "raman_active": true, "kinetic_energy": "S 93%"}, {"frequency_cm-1": 367, "symmetry": "A″ (∥ b)", "relative_intensity": 29, "raman_active": true, "kinetic_energy": "S 83%, Ge 16%", "motion": "stretches Ge–S"}, {"frequency_cm-1": 395, "symmetry": "A′ (⊥ b)", "relative_intensity": 82, "raman_active": true, "kinetic_energy": "S 69%, Ge 31%", "motion": "stretches Ge–S"}, {"frequency_cm-1": 398, "symmetry": "A″ (∥ b)", "relative_intensity": 22, "raman_active": true, "kinetic_energy": "S 69%, Ge 30%", "motion": "stretches Ge–S"}], "all_absorbing_lines_cm-1": [68, 68, 72, 81, 92, 93, 103, 107, 113, 119, 151, 154, 161, 164, 180, 249, 251, 255, 264, 270, 282, 282, 288, 289, 296, 298, 314, 320, 327, 367, 371, 395, 398], "their_relative_intensities": [0, 0, 0, 0, 1, 0, 1, 0, 0, 0, 0, 0, 0, 1, 0, 100, 13, 10, 13, 26, 24, 11, 45, 9, 0, 46, 30, 2, 4, 29, 17, 82, 22]}, "structure": {"cell": {"a": 6.423, "b": 11.212, "c": 6.443, "beta": 109.04}, "sites": [["Cu", "4a", 0, 0.0847, 0], ["Cu", "4a", 0.0039, 0.2523, 0.4994], ["Ge", "4a", 0.0199, 0.4125, 0.0187], ["S", "4a", 0.3793, 0.0823, 0.1329], ["S", "4a", 0.3806, 0.2471, 0.626], ["S", "4a", 0.3839, 0.4155, 0.1242]], "relaxed_in": "r²SCAN", "starting_structure": "a calculated one from the Materials Project"}, "ground_state": {"method": "r²SCAN", "program": "dft", "energy_above_hull_meV_per_atom": 9, "magnetic_order": "none"}, "notes_on_the_results": {"notes": ["The second strongest line, at 395 cm⁻¹, is 82% as strong as the strongest, so a small error could make them change places.", "The Born charges, as means over directions and each element's atoms, are 0.73 for Cu, 3.06 for Ge and −1.50 for S."]}, "run_times": {"this_property": ["r²SCAN DFPT Γ-point phonons, permittivity and Born charges with their ground state (12 atoms, 192 k-points, 896-point k-mesh for the field's response in a reduced basis): 17 min on 16 vCPUs (AMD EPYC).", "r²SCAN DFPT permittivity and Born charges with their ground state (12 atoms, 9×9×9 k-mesh, 3,584-point k-mesh for the field's response in a reduced basis): 38 min on 32 vCPUs (Intel Xeon).", "Together these used 25 vCPU-hours."]}}